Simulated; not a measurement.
{"material": "P6/mmm YCo₅(10-10) on C2/m TaAs₂(100)", "family": "joints between two conductors", "design": {"substrate": "TaAs2", "film": "YCo5", "fit": 1}, "method": "One abrupt interface between two stoichiometric slabs in vacuum, at 0 K, with the film strained to the substrate. Indices are on the axes of each space group's standard setting. Each crystal was relaxed beforehand in r²SCAN+rVV10 in VASP. The learned potential PET-MAD ranked its faces and endings, and with D3 chose the arrangement, and but for magnetic metals and some other magnets set the film's thinning and inner displacements and each slab's far face, which DFT holds as they are. r²SCAN+rVV10 in our DFT code (PAW, 480 eV, dipole correction) relaxed up to 6 Å on each side of the interface, and the same atoms of each slab alone, for up to three pairs of endings. The values are those of the pair with the highest work of separation less the cost of its two cuts, which is the potential's less what the bare slabs gain in DFT.", "check_against_measurements": {"summary": "The works were compared with published values for 30 pairs. The 6 pairs of solid elements, whose values rest on estimated surface energies, were 0.27 J/m² off (root mean square), but the 24 of a metal on a carbide, nitride or boride, mostly measured as liquid drops and then raised by 28% (the median by which the solid metals' calculated surface energies exceed their liquids' measured surface tensions), were 1.3 J/m² too high on average, and their differences hardly beat predicting none (1.15 against 1.26 J/m²). The work functions of 41 faces, nearly all of elements, were 0.31 eV off, and 0.11 eV too low on average. Works between other compounds, and the distance, are unchecked. About a fifth of the library was added after this comparison: most of its magnets, ordered alloys and semimetals, every crystal of over 24 atoms, and those with Pr, Nd or a noble gas.", "properties": {"work of separation": {"bar": "missed, with an error in a change of 1.18 J/m², against a bar of 0.45 and 1.44 for predicting no change", "least_change_taken_as_resolved": "1.45 J/m²"}, "contact potential": {"bar": "missed, with an error in a change of 0.41 eV, against a bar of 0.30 and 0.82 for predicting no change", "least_change_taken_as_resolved": "0.45 eV"}}}, "warnings": ["r²SCAN often makes a magnetic metal's moments too large, as it may YCo₅'s.", "Nothing tests how far the two crystals would react in time, or whether this interface could be grown. Other faces, endings or oxygen contents can give very different values."], "caution": "Some of these results are doubtful; see the notes after them.", "substrate": {"formula": "TaAs2", "space_group": "C2/m", "lattice_lengths_A": [9.348, 3.406, 7.78], "face": "(100)", "cells_in_the_ending": 1, "outer_planes_before_relaxing": "As, TaAs at 0.4 Å, TaAs at 2.1 Å, As at 2.5 Å", "on_the_relaxed_bare_face": "each element's outermost atom lies at a depth of 0.0 Å for As and 0.7 Å for Ta", "bare_work_function_eV": 4.97}, "film": {"formula": "YCo5", "space_group": "P6/mmm", "lattice_lengths_A": [4.921, 4.921, 3.888], "face": "(10-10)", "cells_in_the_ending": 1, "outer_planes_before_relaxing": "Co, Co₂ at 0.7 Å, Co at 1.4 Å, YCo at 2.8 Å", "on_the_relaxed_bare_face": "each element's outermost atom lies at a depth of 0.0 Å for Co and 2.7 Å for Y", "note": "The lattice lengths are the unstrained crystal's, and the bare levels the strained film's.", "bare_work_function_eV": 4.89}, "fit": "4 cells of YCo₅(10-10) on 3 of TaAs₂(100), with [0001] along [001], in 79.5 Å² and 126 atoms; the film is strained by +3.8% and +0.1% in the plane and −2.1% along its normal", "values": {"work_of_separation_J_per_m2": 2.95, "shortest_distance_across_A": 2.25, "contact_potential_eV": -0.08}, "standard_errors": {}, "definitions": {"work_of_separation_J_per_m2": "The energy to part the interface into two relaxed slabs, with the film still strained.", "shortest_distance_across_A": "The shortest distance between an atom of the substrate and one of the film.", "contact_potential_eV": "The film's work function less the substrate's, on the bare faces that join."}, "search": ["the learned potential PET-MAD, with D3's dispersion, relaxed 32 placings of 2 pairs of endings, and has a work of separation of 3.67 J/m² for this one", "TaAs₂ ends, before relaxing and in one cell of its face, in As, TaAs at 0.4 Å, TaAs at 2.1 Å, As at 2.5 Å", "YCo₅ ends, before relaxing and in one cell of its face, in Co, Co₂ at 0.7 Å, Co at 1.4 Å, YCo at 2.8 Å", "the potential has no spin, and was given Ni in place of Co", "in the search, magnetic YCo₅ kept its bulk's structure throughout"], "other_endings": ["in the same DFT with YCo₅ ending in YCo, Co at 1.4 Å, Co₂ at 2.1 Å, Co at 2.8 Å, which ranks 0.17 J/m² behind: contact potential −1.69 eV and work of separation 2.80 J/m², with a bare work function of 3.28 eV for YCo₅ and Co–As nearest across (its joined cell's furthest atom, of As, moved 0.44 Å)"], "bonding": "shortest distance across 2.25 Å (Co–As, the film's atom first); contacts within 1.17 times their covalent radii and 0.7 Å of both atoms' shortest: Co–As 21.4 per nm² at 2.25–2.57 Å, Co–Ta 11.3 per nm² at 2.32–3.15 Å", "magnetism": ["bulk YCo₅ is ferromagnetic, with 0.5 µB on Y (opposed) and 1.7 to 1.8 µB on Co and 7.8 µB for each formula unit, which came lowest from 10 collinear starts in VASP's r²SCAN before it was relaxed, by 117 meV for each magnetic atom; longer and non-collinear orders weren't tried, and the real crystal's may differ", "in our DFT code's spheres, which differ from VASP's, its magnetic atoms nearest the interface have 1.4 to 1.8 µB on Co, against 2.0 to 2.1 µB on Co at the bare face; inside the slab they have 1.8 to 1.9 µB on Co", "with spins started as in the bulk, the joined cell has 98.5 µB, and its parts 100.6"], "moments_of_the_structures_atoms_bohr_magnetons": [0.0, -0.01, -0.01, 0.0, 0.0, -0.0, -0.0, -0.0, -0.0, 0.01, 0.01, -0.0, -0.01, -0.01, 0.04, 0.0, 0.03, 0.01, 0.0, -0.01, -0.01, -0.0, 0.0, -0.0, -0.0, -0.0, -0.0, -0.01, 0.0, -0.0, -0.0, -0.0, 0.01, -0.01, 0.03, 0.01, -0.0, -0.01, -0.01, -0.0, -0.0, -0.0, -0.0, -0.0, 0.0, 0.01, 0.01, 0.0, -0.01, -0.01, 0.04, -0.01, 0.01, 0.01, -0.2, 1.98, 1.81, 1.86, 1.86, 1.88, -0.21, 1.9, 1.88, 1.86, 1.86, 1.85, -0.22, 1.93, 1.89, 1.76, 1.76, 1.77, -0.2, 1.98, 1.81, 1.86, 1.86, 1.88, -0.21, 1.91, 1.88, 1.84, 1.84, 1.85, -0.2, 1.93, 1.89, 1.85, 1.85, 1.45, -0.2, 1.98, 1.81, 1.86, 1.86, 1.87, -0.22, 1.91, 1.85, 1.85, 1.85, 1.87, -0.2, 1.98, 1.93, 1.77, 1.77, 1.77, -0.2, 1.98, 1.81, 1.86, 1.86, 1.87, -0.22, 1.9, 1.86, 1.85, 1.85, 1.87, -0.19, 1.98, 1.93, 1.84, 1.84, 1.48], "structure": {"cell_A": [[0.0, 7.78, 0.0], [-10.218, 0.0, 0.0], [0.0, 0.0, 35.84]], "symbols": "As As Ta Ta As As As As Ta Ta As As As As Ta Ta As As As As Ta Ta As As As As Ta Ta As As As As Ta Ta As As As As Ta Ta As As As As Ta Ta As As As As Ta Ta As As Y Co Co Co Co Co Y Co Co Co Co Co Y Co Co Co Co Co Y Co Co Co Co Co Y Co Co Co Co Co Y Co Co Co Co Co Y Co Co Co Co Co Y Co Co Co Co Co Y Co Co Co Co Co Y Co Co Co Co Co Y Co Co Co Co Co Y Co Co Co Co Co", "substrate_atoms": 54, "positions_from_the_learned_potential_A": [[-3.4, 5.87, 6.5], [-5.1, 2.58, 6.79], [-5.11, 7.7, 7.09], [-6.81, 3.84, 8.42], [-3.4, 1.18, 8.62], [-5.11, 5.9, 9.01], [-5.11, 3.36, 10.49], [-3.4, 0.31, 10.92], [-3.4, 5.42, 11.04], [-5.1, 1.54, 12.49], [-5.12, 6.64, 12.68], [-3.41, 3.59, 13.07], [-3.47, 1.0, 14.57], [-5.33, 5.81, 14.97], [-5.13, 3.1, 15.09], [-6.81, 7.65, 16.58], [-3.34, 4.23, 16.74], [-4.74, 1.59, 17.33], [-10.21, 5.87, 6.5], [-1.7, 2.58, 6.79], [-1.7, 7.7, 7.09], [-3.4, 3.84, 8.42], [-10.22, 1.18, 8.62], [-1.7, 5.9, 9.01], [-1.7, 3.36, 10.49], [-10.22, 0.31, 10.92], [-10.22, 5.42, 11.04], [-1.7, 1.5, 12.54], [-1.7, 6.61, 12.72], [-0.0, 3.59, 13.07], [-10.15, 0.99, 14.57], [-1.7, 5.74, 15.13], [-1.7, 3.01, 15.05], [-3.75, 6.84, 16.74], [-0.07, 4.24, 16.74], [-1.71, 0.6, 16.73], [-6.81, 5.87, 6.5], [-8.51, 2.58, 6.79], [-8.51, 7.7, 7.09], [-10.22, 3.84, 8.42], [-6.81, 1.18, 8.62], [-8.51, 5.9, 9.01], [-8.51, 3.36, 10.49], [-6.81, 0.31, 10.92], [-6.81, 5.42, 11.04], [-8.53, 1.54, 12.49], [-8.5, 6.64, 12.68], [-6.81, 3.6, 13.0], [-6.81, 1.11, 14.4], [-8.3, 5.82, 14.97], [-8.49, 3.1, 15.09], [-9.88, 6.85, 16.73], [-6.82, 4.12, 16.93], [-8.89, 1.6, 17.33], [-1.7, 2.14, 29.34], [-4.26, 4.08, 29.34], [-4.26, 2.14, 27.94], [-2.98, 4.08, 27.25], [-0.42, 4.08, 27.25], [-1.7, 2.14, 26.55], [-4.26, 2.14, 25.16], [-1.7, 4.08, 25.16], [-1.7, 2.14, 23.77], [-0.42, 4.08, 23.08], [-2.98, 4.08, 23.08], [-9.37, 2.14, 22.38], [-1.7, 2.14, 20.99], [-4.26, 4.08, 20.99], [-4.26, 2.14, 19.6], [-2.98, 4.08, 18.91], [-0.42, 4.08, 18.91], [-1.7, 2.14, 18.21], [-6.81, 2.14, 29.34], [-9.37, 4.08, 29.34], [-9.37, 2.14, 27.94], [-8.09, 4.08, 27.25], [-5.53, 4.08, 27.25], [-6.81, 2.14, 26.55], [-9.37, 2.14, 25.16], [-6.81, 4.08, 25.16], [-6.81, 2.14, 23.77], [-5.53, 4.08, 23.08], [-8.09, 4.08, 23.08], [-4.26, 2.14, 22.38], [-6.81, 2.14, 20.99], [-9.37, 4.08, 20.99], [-9.37, 2.14, 19.6], [-8.09, 4.08, 18.91], [-5.53, 4.08, 18.91], [-6.81, 2.14, 18.21], [-1.7, 6.03, 29.34], [-4.26, 0.19, 29.34], [-4.26, 6.03, 27.94], [-2.98, 0.19, 27.25], [-0.42, 0.19, 27.25], [-1.7, 6.03, 26.55], [-4.26, 6.03, 25.16], [-1.7, 0.19, 25.16], [-1.7, 6.03, 23.77], [-0.42, 0.19, 23.08], [-2.98, 0.19, 23.08], [-9.37, 6.03, 22.38], [-1.7, 6.03, 20.99], [-4.26, 0.19, 20.99], [-4.26, 6.03, 19.6], [-2.98, 0.19, 18.91], [-0.42, 0.19, 18.91], [-1.7, 6.03, 18.21], [-6.81, 6.03, 29.34], [-9.37, 0.19, 29.34], [-9.37, 6.03, 27.94], [-8.09, 0.19, 27.25], [-5.53, 0.19, 27.25], [-6.81, 6.03, 26.55], [-9.37, 6.03, 25.16], [-6.81, 0.19, 25.16], [-6.81, 6.03, 23.77], [-5.53, 0.19, 23.08], [-8.09, 0.19, 23.08], [-4.26, 6.03, 22.38], [-6.81, 6.03, 20.99], [-9.37, 0.19, 20.99], [-9.37, 6.03, 19.6], [-8.09, 0.19, 18.91], [-5.53, 0.19, 18.91], [-6.81, 6.03, 18.21]], "relaxed_positions_A": [[-3.4, 5.87, 6.5], [-5.1, 2.58, 6.79], [-5.11, 7.7, 7.09], [-6.81, 3.84, 8.42], [-3.4, 1.18, 8.62], [-5.11, 5.9, 9.01], [-5.11, 3.36, 10.49], [-3.4, 0.31, 10.92], [-3.4, 5.42, 11.04], [-5.1, 1.53, 12.52], [-5.11, 6.63, 12.68], [-3.4, 3.57, 13.04], [-3.42, 0.99, 14.56], [-5.21, 5.75, 14.97], [-5.09, 3.11, 15.1], [-6.81, 7.24, 16.52], [-3.36, 4.1, 16.85], [-4.92, 1.3, 17.09], [-10.21, 5.87, 6.5], [-1.7, 2.58, 6.79], [-1.7, 7.7, 7.09], [-3.4, 3.84, 8.42], [-10.22, 1.18, 8.62], [-1.7, 5.9, 9.01], [-1.7, 3.36, 10.49], [-10.22, 0.31, 10.92], [-10.22, 5.42, 11.04], [-1.7, 1.5, 12.53], [-1.7, 6.6, 12.71], [-0.0, 3.57, 13.04], [-10.2, 1.0, 14.56], [-1.7, 5.69, 15.04], [-1.7, 3.03, 15.07], [-3.54, 6.83, 16.62], [-0.04, 4.11, 16.85], [-1.7, 0.82, 16.83], [-6.81, 5.87, 6.5], [-8.51, 2.58, 6.79], [-8.51, 7.7, 7.09], [-10.22, 3.84, 8.42], [-6.81, 1.18, 8.62], [-8.51, 5.9, 9.01], [-8.51, 3.36, 10.49], [-6.81, 0.31, 10.92], [-6.81, 5.42, 11.04], [-8.52, 1.53, 12.52], [-8.51, 6.63, 12.68], [-6.81, 3.59, 13.02], [-6.81, 1.12, 14.52], [-8.41, 5.75, 14.96], [-8.53, 3.11, 15.1], [-10.09, 6.83, 16.62], [-6.81, 4.11, 16.89], [-8.71, 1.3, 17.09], [-1.7, 2.15, 29.41], [-4.26, 4.1, 29.41], [-4.26, 2.15, 28.02], [-2.98, 4.1, 27.32], [-0.42, 4.1, 27.32], [-1.7, 2.15, 26.63], [-4.26, 2.15, 25.24], [-1.7, 4.1, 25.24], [-1.7, 2.15, 23.85], [-0.43, 4.1, 23.16], [-2.98, 4.1, 23.16], [-9.37, 2.15, 22.52], [-1.7, 2.21, 21.0], [-4.28, 4.1, 21.1], [-4.28, 2.13, 19.42], [-3.01, 4.22, 19.15], [-0.39, 4.22, 19.15], [-1.7, 2.64, 18.15], [-6.81, 2.15, 29.41], [-9.37, 4.1, 29.41], [-9.37, 2.15, 28.02], [-8.09, 4.1, 27.32], [-5.53, 4.1, 27.32], [-6.81, 2.15, 26.63], [-9.37, 2.15, 25.24], [-6.81, 4.1, 25.24], [-6.81, 2.15, 23.85], [-5.53, 4.09, 23.17], [-8.09, 4.09, 23.17], [-4.25, 2.15, 22.51], [-6.81, 2.12, 21.02], [-9.35, 4.09, 21.1], [-9.35, 2.13, 19.41], [-8.09, 4.07, 19.06], [-5.53, 4.07, 19.06], [-6.81, 2.1, 18.31], [-1.7, 6.04, 29.41], [-4.26, 0.21, 29.41], [-4.26, 6.04, 28.02], [-2.98, 0.21, 27.32], [-0.42, 0.21, 27.32], [-1.7, 6.04, 26.63], [-4.26, 6.04, 25.24], [-1.7, 0.21, 25.24], [-1.7, 6.04, 23.85], [-0.43, 0.22, 23.16], [-2.98, 0.22, 23.16], [-9.37, 6.05, 22.49], [-1.71, 6.13, 21.11], [-4.24, 0.24, 21.05], [-4.27, 6.07, 19.57], [-2.92, 0.31, 18.91], [-0.48, 0.3, 18.91], [-1.7, 6.1, 18.42], [-6.81, 6.04, 29.41], [-9.37, 0.21, 29.41], [-9.37, 6.04, 28.02], [-8.09, 0.21, 27.32], [-5.53, 0.21, 27.32], [-6.81, 6.04, 26.63], [-9.37, 6.04, 25.24], [-6.81, 0.21, 25.24], [-6.81, 6.04, 23.85], [-5.53, 0.21, 23.15], [-8.09, 0.21, 23.15], [-4.25, 6.05, 22.49], [-6.81, 6.0, 21.11], [-9.39, 0.24, 21.05], [-9.35, 6.07, 19.58], [-8.08, 0.08, 19.03], [-5.55, 0.08, 19.04], [-6.81, 5.94, 18.43]], "largest_force_eV_per_A": 0.067}, "notes_on_the_results": {"warnings": ["TaAs₂ has few states at its Fermi level, which its faces, strain or doping can therefore move, and it's calculated without spin–orbit coupling."]}, "run_times": ["structure search with the learned potential PET-MAD and D3 (126 atoms): 226 s on 16 vCPUs (AMD EPYC).", "r²SCAN+rVV10 relaxation of a slab in our DFT code, 5 runs (54 to 126 atoms): 38 to 2,826 s each on 16 vCPUs (AMD EPYC, Intel Xeon).", "r²SCAN+rVV10 single point of a slab in our DFT code, 3 runs (72 to 126 atoms): 221 to 844 s each on 60 vCPUs (AMD EPYC).", "r²SCAN+rVV10 single point of a slab in our DFT code, 3 runs (54 to 72 atoms): 32 to 485 s each on 16 vCPUs (AMD EPYC, Intel Xeon)."]}